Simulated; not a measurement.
{"formula": "GdFe2AsN", "space_group": "Cmcm", "property": "electric field gradients and quadrupole couplings", "method": {"name": "r²SCAN", "program": "dft", "known_error": "In our tests on 74 crystals, none a known magnet or with a U, 83 quadrupole couplings lay typically 10% from the measured ones, but small ones can be far off, and in four salts with nearly degenerate d orbitals Fe's Mössbauer splittings were mostly 1.6 to 3 times too large."}, "notes": ["The gradients are for atoms at rest. Vzz is the tensor's principal value of largest size. A coupling is the size of eQVzz/h, for the isotope's tabulated quadrupole moment Q (Stone, IAEA, INDC(NDS)-0833, 2021).", "Spin–orbit coupling is left out, which can move the gradients at and beside Gd. In our tests it moved some heavy elements' by next to nothing, and Bi's in Bi₂Se₃ by over half.", "The gradient at Gd is less sure than the known error says: in our tests on three metals, Gd's was 0.4 to 1.6 times the measured one.", "The remaining notes are on the crystal's structure and ground state.", "r²SCAN can give a metal moments that are too large, or that the real one lacks, and can choose the wrong order."], "caution": "Some of these results are doubtful; see the notes after them.", "structure": {"cell": {"a": 3.578, "b": 11.017, "c": 7.257}, "sites": [["Gd", "4c", 0, 0.4643, 0.25], ["Fe", "8f", 0, 0.1687, 0.0447], ["As", "4c", 0, 0.7346, 0.25], ["N", "4a", 0, 0, 0]], "relaxed_in": "r²SCAN", "starting_structure": "a guess, made by putting other elements into another crystal's structure, and relaxing or resizing it with learned potentials"}, "values": {"sites": {"Gd": {"Vzz_1e21_V_per_m2": 10.5, "asymmetry": 0.23, "isotope": "155Gd", "quadrupole_coupling_size_MHz": 322, "highest_NQR_line_MHz": 162}, "Fe": {"Vzz_1e21_V_per_m2": -1.49, "asymmetry": 0.91}, "As": {"Vzz_1e21_V_per_m2": 0.98, "asymmetry": 0.97, "isotope": "75As", "quadrupole_coupling_size_MHz": 7.34, "highest_NQR_line_MHz": 4.21}, "N": {"Vzz_1e21_V_per_m2": 0.76, "asymmetry": 0.39, "isotope": "14N", "quadrupole_coupling_size_MHz": 0.374, "highest_NQR_line_MHz": 0.317}}}, "ground_state": {"method": "r²SCAN", "program": "dft", "energy_above_hull_meV_per_atom": 1, "magnetic_order": "antiferromagnetic"}, "notes_on_the_results": {"notes": ["By Löwdin's projections, As's p orbital along the axis of Vzz holds 1.35 electrons, and the two across it 1.34 each on average. These counts move charge from anions to cations, so they compare only between sites with like neighbours, and to about 0.03 electron. In our tests an imbalance of under 0.2 electron followed the gradient poorly.", "At Gd, Fe and N, a coarser mesh of k-points may change the gradient by up to a quarter, or by 0.04 × 10²¹ V/m² where it is small.", "The gradients are those of the magnetic state, whose order, uneven filling of the orbitals or slight distortion can give a site a gradient or an asymmetry that the structure's symmetry forbids. Where it makes a site's atoms differ, the largest is given. Vzz runs from −1.49 to −1.19 at Fe and from +0.58 to +0.76 at N. An NQR line leaves out the hyperfine field of that order, which would split it.", "Where the asymmetry is near 1, Vzz's sign and axis say little."]}, "run_times": {"this_property": ["r²SCAN single point with electric field gradients, 2 runs (20 atoms, spin-polarised): 3.1 min (300 k-points) and 8.1 min (648 k-points) on 16 vCPUs (Intel Xeon).", "r²SCAN single point (20 atoms, 300 k-points, spin-polarised): 4.0 min on 16 vCPUs (Intel Xeon).", "Together these used 4.1 vCPU-hours."]}}